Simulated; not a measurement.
{"material": "amorphous TeO₂", "defect": "interstitial H", "method": "These results are calculated by density functional theory, in the hybrid HSE06 unless a key names another functional. The film is modelled by 6 periodic cells, with no surface, which were chosen from 8 for a low energy and a wide gap. First the learned potential PET-MAD-S 1.6 quenched them from the melt at about 50 K/ps, with springs to keep hot anions from pairing. r²SCAN then aged each by keeping whichever of over 100 local disturbances lowered it, and r²SCAN+rVV10 relaxed it to zero stress. Plain r²SCAN then relaxed its atoms once more. Each site is a random hollow of a cell. The film only relaxes about the defect, and isn't melted or annealed with it, so an impurity that was there during growth may be bonded otherwise. The search can move the defect by a bond or more, and to another place at each charge. Our plane-wave PAW DFT code relaxed each charge at fixed volume and spin, first in r²SCAN (500 eV) from distorted starts and from the neighbouring charges' structures, and then in HSE06 (450 eV) from the best of those, at Γ. Spin–orbit coupling and zero-point motion are left out. Charged cells have Kumagai and Oba's correction, and vertical levels that of Gake et al., both in our own code, with the film's dielectric constants from perturbation theory in r²SCAN, at Γ in one to three of its cells.", "known_error": "In our tests, mostly on vacancies, H and main-group guests in oxides and nitrides, a site's thermodynamic level in HSE06 moved by 0.05 eV in VASP at the same structures (root mean square), by 0.2 in a cell four times as large, and by 0.2 with 60% more starts, which moved a mean of six sites by 0.1. Most hardly moved, and a few by 1 eV or more. Those starts moved HSE06's vertical levels by 0.4 eV, and formation energies in both HSE06 and r²SCAN by 0.2, apart from two sites in Si₃N₄. Where we compared them, HSE06's gaps of such cells lay from about 1.5 eV under measured ones (SiO₂ and AlN) to about 1 over (Nb₂O₅), so whether a level near an edge is in a real film's gap isn't settled.", "check_against_measurements": "In HSE06, eleven vertical levels in amorphous oxides were 0.9 eV from measured absorption, photoemission and detrapping energies (root mean square), which misses our bar of 0.6, though an absorption also has the attraction that these leave out. The error in a change was 1.2 eV, against 2.1 for predicting none. HSE06's thermodynamic levels in two silicate glasses failed against redox potentials in melts: under 80% of pairs were in order, and changes were worse than predicting none. A melt compensates each charge and these cells don't, and the errors follow the defect's charge, by about 1 eV for each unit.", "definitions": "A level is the Fermi level at which two relaxed charges are equal in energy, whatever barrier lies between them. A vertical level keeps the atoms of its first charge, and has no attraction between electron and hole. Each method's edges are its own highest filled and lowest empty levels of the same cell with nothing added. They can be tail states, and they and the film's own traps can lie on the miscoordinated atoms that a fast quench leaves. U is the level at which a charge gains an electron less that at which it loses one. It is given only at sites where every carrier is on or beside the defect, so its mean needn't be the difference of the mean levels. A carrier counts as spread if under about half of it lies in a sphere of 15 atoms' volume. So small a cell can't hold a shallow, hydrogen-like state. A state with no unpaired electron is spin-restricted. Each method has its own state of each charge, which is the lowest that it found, except that one with a spread carrier has to be 0.7 eV lower to count, and one with a carrier trapped elsewhere 0.5 eV. Charges that weren't tried can be lower, as the film itself can trap further carriers. A bond is any contact within 0.45 Å of the covalent radii's sum that no third atom bridges at over 80°. Formation energies have the Fermi level at the method's own valence edge, and exchange atoms with H₂ molecules. They leave out what the glass itself gained, where undoing the defect shows a gain. An atom's spin or share is that in its Voronoi cell.", "charges_tried": ["+1", "0", "−1"], "site": "3 of 6", "place_angstrom": [0.75, 3.43, 6.71], "the_host_cells_atoms_by_number_of_bonds_in_r2scan": {"O": {"1": 4, "2": 59, "3": 5}, "Te": {"3": 6, "4": 21, "5": 7}}, "structure_before_relaxing_made_from_the_r2scan_host": {"lattice_angstrom": [[11.689, 0.413, 0.108], [0.408, 12.159, -0.186], [0.103, -0.189, 11.283]], "positions_angstrom": {"O1": [3.26, 4.94, 6.33], "O2": [4.18, 8.96, 10.59], "O3": [10.74, 4.18, 10.02], "O4": [5.55, 7.62, 1.23], "O5": [5.64, 3.93, 7.05], "O6": [0.35, 11.66, 9.03], "O7": [6.47, 4.13, 11.32], "O8": [8.82, 3.0, 3.57], "O9": [9.01, 12.42, 3.95], "O10": [1.46, 7.11, 0.15], "O11": [7.77, 5.45, 6.95], "O12": [10.88, 8.06, 4.29], "O13": [7.81, 9.71, 9.44], "O14": [1.95, 4.43, 10.61], "O15": [10.85, 7.01, 6.99], "O16": [8.89, 3.19, 0.95], "O17": [8.99, 0.51, 8.38], "O18": [0.44, 1.87, 5.2], "O19": [8.43, 5.95, 0.67], "O20": [6.99, 1.53, 10.5], "O21": [9.34, 10.75, 6.12], "O22": [8.94, 6.04, 4.64], "O23": [3.32, 7.07, 8.17], "O24": [5.22, 1.36, 7.02], "O25": [9.99, 0.0, 0.33], "O26": [1.69, 9.09, 3.88], "O27": [10.62, 7.76, 0.66], "O28": [4.15, 11.23, 5.41], "O29": [8.18, 9.56, 4.22], "O30": [6.61, 2.47, 1.99], "O31": [1.73, 1.72, 9.94], "O32": [3.09, 8.32, 1.69], "O33": [6.19, 5.41, 9.15], "O34": [1.6, 1.04, 2.68], "O35": [4.72, 3.92, 3.41], "O36": [8.31, 3.49, 9.14], "O37": [-0.43, -0.4, 6.59], "O38": [5.25, 12.32, 0.53], "O39": [4.53, 6.67, 3.9], "O40": [9.64, 10.31, 2.04], "O41": [8.12, 8.68, 0.53], "O42": [9.12, 7.38, 9.28], "O43": [6.41, 10.2, 6.38], "O44": [9.87, 3.98, 5.93], "O45": [3.16, 2.78, 8.02], "O46": [11.67, 6.57, 9.51], "O47": [6.04, 2.11, 4.54], "O48": [1.32, 6.47, 2.78], "O49": [2.12, 3.72, 2.27], "O50": [3.59, 11.19, 2.5], "O51": [4.33, 10.13, 8.07], "O52": [3.75, 5.55, 1.47], "O53": [4.48, 1.19, 9.74], "O54": [6.17, 12.07, 3.06], "O55": [6.7, 7.77, 7.94], "O56": [3.46, 1.34, 4.48], "O57": [1.02, 9.96, -0.29], "O58": [2.28, 9.59, 6.5], "O59": [5.37, 9.34, 3.53], "O60": [10.89, 2.61, 7.91], "O61": [13.44, 7.4, 5.84], "O62": [10.43, 5.86, 2.52], "O63": [10.73, 1.4, 2.59], "O64": [6.58, 7.69, 5.28], "O65": [7.82, 2.35, 6.4], "O66": [0.48, 2.58, 0.81], "O67": [7.73, 11.53, 0.38], "O68": [3.0, 11.38, 9.91], "Te69": [7.51, 4.32, 1.57], "Te70": [2.09, 5.96, 7.38], "Te71": [4.98, 1.97, 2.93], "Te72": [4.38, 9.57, 6.23], "Te73": [6.7, 0.92, 5.91], "Te74": [9.26, 10.42, 0.15], "Te75": [0.16, 5.71, -0.1], "Te76": [0.6, 11.78, -0.38], "Te77": [10.84, 6.19, 4.36], "Te78": [8.11, 4.29, 5.34], "Te79": [9.74, 10.68, 4.1], "Te80": [10.57, 11.31, 7.82], "Te81": [9.13, 7.36, 1.74], "Te82": [5.95, 5.99, 7.35], "Te83": [7.79, 8.96, 6.11], "Te84": [2.77, 12.04, 4.05], "Te85": [2.89, 9.55, 9.37], "Te86": [10.13, 6.02, 8.36], "Te87": [2.26, 3.03, 0.23], "Te88": [6.46, 3.32, 9.58], "Te89": [9.98, 2.54, 9.64], "Te90": [4.12, 3.04, 6.4], "Te91": [8.81, 1.54, 2.38], "Te92": [10.5, 1.92, 6.14], "Te93": [3.95, 7.2, 0.35], "Te94": [7.35, 7.98, 9.83], "Te95": [6.05, 7.59, 3.32], "Te96": [1.2, 8.15, 1.98], "Te97": [6.43, 12.06, 10.26], "Te98": [5.39, 10.77, 1.97], "Te99": [0.35, 2.43, 2.8], "Te100": [0.9, 8.7, 5.53], "Te101": [2.93, 0.85, 8.75], "Te102": [3.2, 5.15, 3.25], "H103": [0.75, 3.43, 6.71]}}, "gap_in_hse06_ev": 3.94, "gap_in_r2scan_ev": 3.1, "levels": [{"charges": "+1/0", "above_valence_edge_in_hse06_ev": 3.46, "below_conduction_edge_in_hse06_ev": 0.48, "above_valence_edge_in_r2scan_ev": 2.4, "notes_on_hse06": ["Here the spin changes on the atoms beside the H, and hardly on the H itself."]}, {"charges": "0/−1", "above_valence_edge_in_hse06_ev": 1.4, "below_conduction_edge_in_hse06_ev": 2.54, "above_valence_edge_in_r2scan_ev": 1.45, "notes_on_hse06": ["Here a carrier lies mainly on the film's atoms beyond the defect's first neighbours at charge −1, in a trap that the film has anyway or that the defect made."]}, {"charges": "+1/−1", "above_valence_edge_in_hse06_ev": 2.43, "below_conduction_edge_in_hse06_ev": 1.51, "above_valence_edge_in_r2scan_ev": 1.92, "notes_on_hse06": ["Here a carrier lies mainly on the film's atoms beyond the defect's first neighbours at charge −1, in a trap that the film has anyway or that the defect made."]}], "vertical_levels": [{"from_charge": "0", "to_charge": "+1", "above_valence_edge_in_hse06_ev": 0.82, "below_conduction_edge_in_hse06_ev": 3.12}, {"from_charge": "0", "to_charge": "−1", "above_valence_edge_in_hse06_ev": 3.68, "below_conduction_edge_in_hse06_ev": 0.26}], "states_in_hse06": [{"charge": "+1", "unpaired_electrons": 0, "carriers": "on or beside the defect", "lowest_of_the_charges_tried_at_fermi_levels": "below 2.43 eV", "formation_energy_in_hse06_ev": -3.01, "formation_energy_in_r2scan_ev": -2.41, "correction_included_in_hse06_ev": 0.06, "bonds_of_the_added_H": "O at 0.97 Å", "other_minima": [{"uncorrected_energy_over_this_in_hse06_ev": 0.21, "unpaired_electrons": 0}], "unpaired_electrons_tried_in_either_method": [0], "starts": {"HSE06": 2, "r²SCAN": 35}, "largest_force_ev_per_angstrom": 0.022, "relaxed_positions_of_atoms_that_moved_over_0.15_angstrom": {"O2": [3.97, 9.05, 10.64], "O3": [10.96, 3.53, 10.05], "O6": [0.07, 12.19, 9.25], "O13": [7.98, 9.69, 9.39], "O15": [10.79, 6.8, 7.0], "O17": [8.89, 0.41, 8.3], "O25": [10.0, 0.01, 0.52], "O46": [11.65, 6.32, 9.52], "O49": [2.28, 3.71, 2.29], "O57": [0.86, 10.05, -0.59], "O60": [10.67, 2.44, 7.86], "O63": [10.73, 1.55, 2.63], "O66": [0.63, 2.55, 0.88], "O68": [2.78, 11.44, 9.79], "Te80": [10.47, 11.2, 7.66], "Te86": [10.09, 5.86, 8.38], "Te89": [9.78, 2.03, 9.52], "H103": [0.17, 2.85, 9.68]}}, {"charge": "0", "unpaired_electrons": 1, "carriers": "on or beside the defect", "formation_energy_in_hse06_ev": 0.45, "formation_energy_in_r2scan_ev": -0.01, "bonds_of_the_added_H": "O at 0.98 Å", "atoms_with_most_spin": [{"atom": "Te86", "spin": 0.58, "from_the_added_atom_angstrom": 2.8, "bonds": "O at 1.97, O at 2.01, O at 2.02 Å"}, {"atom": "O42", "spin": 0.14, "from_the_added_atom_angstrom": 3.1, "bonds": "Te at 1.90, Te at 2.02 Å"}, {"atom": "O3", "spin": 0.11, "from_the_added_atom_angstrom": 4.6, "bonds": "Te at 1.96, Te at 2.01 Å"}], "other_minima": [{"uncorrected_energy_over_this_in_hse06_ev": -0.47, "unpaired_electrons": 1, "carriers": "some trapped elsewhere in the film"}, {"uncorrected_energy_over_this_in_hse06_ev": -0.38, "unpaired_electrons": 1, "carriers": "some trapped elsewhere in the film"}], "unpaired_electrons_tried_in_either_method": [1], "starts": {"HSE06": 3, "r²SCAN": 33}, "largest_force_ev_per_angstrom": 0.019, "relaxed_positions_of_atoms_that_moved_over_0.15_angstrom": {"O2": [4.07, 9.04, 10.71], "O3": [10.65, 4.09, 9.87], "O6": [0.28, 11.83, 9.09], "O11": [7.81, 5.44, 6.76], "O12": [11.21, 8.07, 4.23], "O15": [9.78, 7.15, 6.06], "O17": [9.09, 0.64, 8.37], "O21": [9.44, 10.99, 6.15], "O22": [8.79, 5.66, 4.2], "O23": [3.28, 7.01, 8.3], "O26": [1.83, 8.92, 4.09], "O28": [3.92, 11.19, 5.49], "O33": [6.39, 5.34, 9.07], "O35": [4.84, 3.88, 3.22], "O36": [8.3, 3.28, 8.98], "O42": [9.22, 7.49, 9.24], "O43": [6.24, 10.23, 6.42], "O44": [9.78, 3.87, 5.82], "O46": [11.62, 6.48, 9.63], "O48": [1.57, 6.38, 2.92], "O58": [2.2, 9.4, 6.65], "O61": [12.96, 7.24, 6.25], "O62": [10.58, 6.14, 2.57], "O65": [7.81, 2.16, 6.27], "Te70": [2.13, 5.81, 7.6], "Te72": [4.23, 9.55, 6.3], "Te73": [6.63, 0.82, 5.78], "Te75": [0.22, 5.79, 0.06], "Te77": [10.67, 6.22, 4.53], "Te78": [8.02, 4.09, 5.16], "Te83": [7.67, 9.04, 6.25], "Te86": [10.02, 5.68, 8.81], "Te89": [9.93, 2.31, 9.47], "Te96": [1.28, 8.09, 2.3], "Te100": [0.79, 8.61, 5.64], "H103": [-2.64, 6.15, 6.22]}}, {"charge": "−1", "unpaired_electrons": 0, "carriers": "some trapped elsewhere in the film", "lowest_of_the_charges_tried_at_fermi_levels": "above 2.43 eV", "formation_energy_in_hse06_ev": 1.85, "formation_energy_in_r2scan_ev": 1.44, "correction_included_in_hse06_ev": 0.09, "bonds_of_the_added_H": "O at 0.97 Å", "trapped_pairs": [{"what": "a pair of electrons", "mainly_on": [{"atom": "Te87", "share": 0.59, "from_the_added_atom_angstrom": 6.1, "bonds": "O at 1.96, O at 1.99 Å"}]}], "other_minima": [{"uncorrected_energy_over_this_in_hse06_ev": 0.79, "unpaired_electrons": 0, "carriers": "on or beside the defect"}, {"uncorrected_energy_over_this_in_hse06_ev": 1.06, "unpaired_electrons": 0, "carriers": "on or beside the defect"}], "unpaired_electrons_tried_in_either_method": [0], "starts": {"HSE06": 3, "r²SCAN": 26}, "largest_force_ev_per_angstrom": 0.026, "relaxed_positions_of_atoms_that_moved_over_0.15_angstrom": {"O2": [4.06, 8.8, 10.64], "O3": [10.69, 4.34, 10.04], "O4": [5.44, 7.51, 1.2], "O5": [5.82, 3.98, 6.97], "O6": [0.38, 11.49, 9.1], "O7": [6.21, 4.24, 11.46], "O8": [9.13, 3.38, 3.9], "O9": [8.86, 12.35, 4.1], "O11": [7.63, 5.86, 6.96], "O13": [6.95, 9.87, 9.78], "O14": [1.85, 4.71, 10.0], "O15": [10.77, 7.34, 7.07], "O16": [8.88, 3.64, 0.83], "O17": [8.88, -0.36, 9.08], "O18": [1.62, 0.78, 5.53], "O19": [8.18, 6.23, 0.59], "O20": [7.1, 1.8, 10.5], "O21": [9.3, 10.55, 6.25], "O22": [9.12, 6.18, 4.81], "O23": [3.19, 6.98, 8.11], "O24": [5.43, 1.36, 6.86], "O25": [10.47, 0.08, 0.74], "O26": [1.67, 8.9, 3.8], "O28": [4.32, 11.21, 5.59], "O30": [6.88, 2.63, 2.07], "O31": [1.99, 1.74, 9.78], "O32": [3.0, 8.1, 1.77], "O33": [5.93, 5.48, 9.2], "O34": [1.65, 0.84, 2.79], "O36": [8.1, 3.89, 9.4], "O37": [-0.96, -0.25, 6.73], "O38": [5.64, 12.2, 0.24], "O39": [4.62, 6.6, 3.78], "O41": [8.21, 8.9, 0.41], "O42": [8.97, 8.01, 9.13], "O44": [9.37, 4.02, 6.53], "O45": [3.38, 2.68, 7.84], "O46": [11.54, 6.81, 9.52], "O47": [6.28, 2.04, 4.47], "O48": [0.97, 6.37, 2.66], "O49": [2.1, 3.48, 2.74], "O50": [3.92, 11.31, 2.05], "O52": [3.5, 5.37, 1.43], "O53": [4.7, 1.06, 9.57], "O54": [6.42, 12.1, 2.82], "O55": [6.42, 7.86, 8.1], "O56": [3.86, 1.11, 4.26], "O57": [1.27, 10.07, -0.18], "O59": [5.35, 9.38, 3.39], "O60": [10.18, 2.33, 8.31], "O61": [13.35, 7.28, 5.8], "O62": [10.11, 5.89, 2.42], "O63": [10.87, 1.22, 3.92], "O65": [8.06, 1.58, 6.59], "O66": [-0.44, 2.54, 2.03], "O67": [8.17, 11.87, 0.28], "Te69": [7.4, 4.47, 1.58], "Te70": [2.04, 5.81, 7.32], "Te71": [5.23, 1.88, 2.81], "Te73": [6.68, 0.56, 5.63], "Te74": [9.66, 10.72, 0.29], "Te76": [0.98, 11.9, -0.43], "Te77": [11.0, 6.23, 4.02], "Te78": [8.08, 4.74, 5.39], "Te79": [9.74, 10.73, 4.26], "Te80": [10.64, 11.05, 7.97], "Te81": [9.04, 7.54, 1.62], "Te82": [5.79, 6.16, 7.46], "Te84": [3.06, 11.84, 3.95], "Te86": [9.96, 6.49, 8.43], "Te87": [2.57, 3.39, -0.35], "Te88": [6.25, 3.45, 9.71], "Te89": [9.59, 2.89, 10.15], "Te90": [4.41, 2.99, 6.27], "Te91": [9.62, 2.0, 2.74], "Te92": [9.93, 2.04, 6.5], "Te93": [3.82, 7.09, 0.35], "Te94": [7.21, 8.1, 10.03], "Te97": [6.96, 12.1, 10.07], "Te98": [5.65, 10.8, 1.67], "Te99": [0.76, 2.3, 3.53], "Te101": [3.2, 0.83, 8.57], "Te102": [3.28, 5.02, 3.28], "H103": [0.91, 0.25, 5.92]}}]}